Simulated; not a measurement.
{"series": "Loss of Me from BMeₙH₃₋ₙ as a radical, in the gas", "what_changes": "the number of Me ligands, n", "about": "These values are gathered from the members' own records, and the series may have further members that aren't given here. A pair of members is compared in the methods that have both. The methods disagree on it if two put it in opposite orders, each by more than any stated margin, and it's otherwise too close to tell if one is within that margin. Signs are counted likewise. A percentage is null where the mean size is within the margin. Agreement between methods doesn't show that they're right.", "quantities": [{"quantity": "the reaction's enthalpy at 298 K, in kJ/mol", "methods_and_checks": ["Single points, in Gaussian bases, on PBE0-D3(BJ) structures, with shared vibrational and spin–orbit terms. CCSD(T) is in a triple-zeta basis, with MP2's correction to quadruple zeta. A member may never have been made. The check that follows covers only the members that are marked as within it. On 36 measured main-group bond enthalpies (nearly all to H, halogens or alkyls, and none of them to Ga or In), ωB97M-V is off by a mean of 10 kJ/mol (3.1%), and passes the marks that were set beforehand."], "members": [{"member": "BH2Me", "ωB97M-V": 450.5, "PBE0-D3(BJ)": 436.0, "r²SCAN-D4": 415.6, "ωB97M(2)": 446.3, "CCSD(T)": 435.4}, {"member": "BHMe2", "ωB97M-V": 444.6, "PBE0-D3(BJ)": 428.4, "r²SCAN-D4": 407.4, "ωB97M(2)": 442.0, "CCSD(T)": 432.5}, {"member": "BMe3", "ωB97M-V": 439.2, "PBE0-D3(BJ)": 420.7, "r²SCAN-D4": 399.6, "ωB97M(2)": 437.4, "CCSD(T)": 428.7}], "agreement": {"margin": 4.0, "all methods": {"on_each_member's_sign": {"agree": 3, "disagree": 0}, "on_each_pair's_order": {"agree": 1, "disagree": 0, "too_close_to_tell": 2}}, "PBE0-D3(BJ) against ωB97M-V": {"on_each_member's_sign": {"agree": 3, "disagree": 0}, "on_each_pair's_order": {"agree": 3, "disagree": 0}, "mean_difference": -16.4, "mean_absolute_difference_as_percent_of_the_mean_size": 3.7, "mean_absolute_difference_in_changes_between_members_as_percent_of_their_mean_size": 35.4}, "r²SCAN-D4 against ωB97M-V": {"on_each_member's_sign": {"agree": 3, "disagree": 0}, "on_each_pair's_order": {"agree": 3, "disagree": 0}, "mean_difference": -37.2, "mean_absolute_difference_as_percent_of_the_mean_size": 8.4, "mean_absolute_difference_in_changes_between_members_as_percent_of_their_mean_size": 41.6}, "ωB97M(2) against ωB97M-V": {"on_each_member's_sign": {"agree": 3, "disagree": 0}, "on_each_pair's_order": {"agree": 3, "disagree": 0}, "mean_difference": -2.87, "mean_absolute_difference_as_percent_of_the_mean_size": 0.6, "mean_absolute_difference_in_changes_between_members_as_percent_of_their_mean_size": 21.2}, "CCSD(T) against ωB97M-V": {"on_each_member's_sign": {"agree": 3, "disagree": 0}, "on_each_pair's_order": {"agree": 1, "disagree": 0, "too_close_to_tell": 2}, "mean_difference": -12.6, "mean_absolute_difference_as_percent_of_the_mean_size": 2.8, "mean_absolute_difference_in_changes_between_members_as_percent_of_their_mean_size": 40.7}}}, {"quantity": "the length of the bond that breaks, in Å", "methods_and_checks": ["Relaxed in PBE0-D3(BJ), in the DFT code. On 33 measured gas-phase bond lengths, PBE0-D3(BJ) is off by a mean of 0.009 Å (0.5%), and passes the marks that were set beforehand."], "members": [{"member": "BH2Me", "PBE0-D3(BJ)": 1.548}, {"member": "BHMe2", "PBE0-D3(BJ)": 1.557}, {"member": "BMe3", "PBE0-D3(BJ)": 1.568}]}]}